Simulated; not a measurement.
{"material": "amorphous Hf₇₈Al₂₂ oxide", "family": "amorphous high-κ oxides", "design": {"base": "Hf", "second": "Al", "second_percent": 22, "third": null, "third_percent": 0, "fourth": null, "fourth_percent": 0, "nitrogen": 0}, "nominal_atomic_percent": {"Al": 7.61, "Hf": 26.99, "O": 65.4}, "method": "One cell of this glass, which learned potentials quenched from the melt and DFT then relaxed. One cell's values scatter about the glass's. Springs kept the hot anions from pairing. So fast a quench leaves more disorder than a real glass has, and the composition may really crystallise or unmix. VASP then calculated the cells in r²SCAN+rVV10 at one k-point, without spin. A cell counts as relaxed if no force is over 0.15 eV/Å. A learned potential proposes how the ions follow a strain or a field, and directions in which it slides are pinned. That can leave one cell's modulus a fifth too high. The moduli are Voigt's averages, an upper bound. Neighbours are counted within 1.32 times the cation's usual distance to its three nearest anions, and their means are over the cations. The mean bond length averages each kind of bond's median. The formation energy is from the elements' crystals and molecules, whose runs had their own cutoff and k-meshes, with no correction. The electrons' responses are plain r²SCAN's. The spectrum is of independent electrons on a finer mesh, with the empty bands raised by HSE06's shift. Tauc's line is fitted where α is 30,000 to 200,000 per cm, and no gap is given where it ends well below the cells' lowest transitions. The index is at 633 nm, from ε∞ in a finite field, with that spectrum's dispersion.", "check_against_measurements": {"summary": "Against measurements on dense films and bulk glasses of oxides and oxynitrides, this method's mean error, and its root-mean-square error in a change, were: density 1% low and 5% (45 cases); Young's modulus 18% low and 21% (29 cases); index 1% high and 3% (34 cases); dielectric constant κ 3% low and 37% (76 cases); Tauc gap 13% low and 23% (31 cases, and 1 with no value). Over amorphous materials of all sorts, they were 1% high and 2% for 50 bond lengths, and 1% high and 13% for 53 coordination numbers. No formation energy or thermal conductivity was compared.", "properties": {"density": {"bar": "met", "least_change_taken_as_resolved": "12%"}, "Young's modulus": {"bar": "missed, with an error in a change of 21% (23% among films), against a bar of 11% and 64% for predicting no change", "least_change_taken_as_resolved": "26%"}, "refractive index": {"bar": "missed, with an error in a change of 4.1% among films, against a bar of 3.5% and 19% for predicting no change", "least_change_taken_as_resolved": "7%"}, "dielectric constant κ": {"bar": "missed, with an error in a change of 37% (45% among films), against a bar of 15% and 90% for predicting no change", "least_change_taken_as_resolved": "57%"}, "Tauc gap": {"bar": "missed, with an error in a change of 23%, against a bar of 9% and 39% for predicting no change", "least_change_taken_as_resolved": "26%"}, "mean bond length": {"bar": "missed, with an error in a change of 2.7% among films, against a bar of 2% and 22% for predicting no change", "least_change_taken_as_resolved": "4%"}, "mean coordination number": {"bar": "missed, with an error in a change of 13% (15% among films), against a bar of 10% and 69% for predicting no change", "least_change_taken_as_resolved": "17%"}}}, "atoms_in_the_cell": {"Al": 8, "Hf": 28, "O": 68}, "density_g_per_cm3": 8.959, "youngs_modulus_gpa": 169.687, "mean_coordination": 6.361, "mean_bond_length_angstrom": 2.079, "formation_energy_ev_per_atom": -3.644, "static_dielectric_constant": 19.292, "refractive_index": 2.075, "tauc_gap_ev": 5.53, "bulk_modulus_gpa": 143.862, "shear_modulus_gpa": 65.093, "electronic_dielectric_constant": 4.191, "hse06_gap_between_levels_at_gamma_ev": 5.409, "failures": [], "structure_from_the_learned_potential": {"cubic_cell_side_angstrom": 10.537, "positions_angstrom": {"Al": [[10.505, 0.01, 6.66], [1.811, 3.623, 2.527], [2.729, 5.362, 7.825], [7.367, 0.23, 2.41], [6.076, 5.533, 3.3], [1.395, 7.597, 9.714], [5.984, 4.006, 0.658], [6.72, 1.348, 9.846]], "Hf": [[3.317, 1.836, 7.457], [8.108, 5.137, 6.24], [7.28, 7.424, 0.386], [6.007, 2.783, 4.156], [1.614, 4.062, 10.192], [2.596, 9.081, 2.055], [6.608, 7.816, 7.592], [2.791, 8.788, 7.175], [1.294, 4.29, 5.468], [3.837, 6.278, 4.507], [5.889, 3.881, 8.029], [6.983, 1.1, 6.643], [3.994, 6.206, 0.626], [9.563, 1.984, 4.399], [10.003, 7.752, 5.987], [4.91, 9.812, 4.935], [4.673, 9.273, 9.859], [2.208, 1.043, 4.324], [9.047, 9.869, 9.394], [9.917, 9.137, 2.169], [8.695, 5.02, 2.358], [1.497, 0.495, 9.714], [7.557, 7.956, 3.817], [0.95, 6.405, 2.883], [9.331, 5.533, 9.219], [4.225, 1.469, 1.516], [9.733, 1.832, 1.008], [10.117, 2.755, 7.895]], "O": [[3.227, 10.297, 8.571], [1.189, 4.184, 7.744], [5.202, 1.331, 5.256], [5.749, 5.582, 10.417], [8.349, 5.482, 0.444], [6.319, 5.722, 7.184], [7.786, 6.848, 8.941], [2.718, 7.494, 3.289], [0.031, 10.503, 0.709], [8.465, 4.026, 8.031], [4.524, 5.845, 2.477], [7.906, 0.865, 0.586], [2.963, 0.017, 0.641], [6.677, 3.111, 9.847], [5.989, 1.44, 2.5], [8.993, 2.97, 2.514], [6.781, 8.988, 9.419], [9.172, 0.56, 2.768], [5.259, 8.029, 0.801], [0.145, 4.718, 2.292], [3.147, 2.356, 2.987], [0.576, 6.051, 9.949], [0.389, 6.293, 4.883], [1.096, 1.072, 7.609], [3.166, 0.105, 5.968], [7.804, 9.038, 1.949], [6.618, 4.064, 2.3], [7.613, 1.668, 4.629], [3.854, 8.158, 5.619], [7.114, 6.601, 2.299], [0.787, 9.193, 9.188], [6.787, 3.289, 6.301], [2.089, 7.118, 8.08], [4.421, 3.223, 0.742], [7.909, 7.332, 5.887], [9.156, 8.319, 0.111], [2.462, 2.318, 9.301], [10.014, 1.255, 9.394], [3.977, 3.879, 7.632], [9.844, 3.684, 5.777], [6.298, 9.68, 6.528], [5.751, 7.102, 4.364], [0.948, 7.967, 1.477], [1.206, 2.53, 1.085], [2.796, 5.602, 6.102], [9.152, 1.363, 6.624], [2.27, 4.913, 3.787], [9.493, 6.989, 2.725], [2.959, 7.962, 0.039], [3.79, 10.323, 3.26], [10.135, 3.628, 9.879], [0.355, 0.658, 5.058], [1.228, 10.087, 3.008], [0.987, 9.029, 6.318], [5.328, 0.541, 10.499], [5.392, 1.765, 7.902], [9.39, 8.826, 4.34], [2.471, 2.613, 5.784], [2.324, 5.014, 1.317], [7.786, 5.089, 4.255], [4.684, 8.073, 8.193], [3.14, 5.263, 9.526], [9.666, 6.153, 7.236], [7.64, 0.706, 8.528], [0.875, 2.774, 3.856], [6.593, 9.761, 3.835], [5.103, 4.537, 4.511], [9.297, 9.326, 7.447]]}}, "structure_relaxed_by_dft": {"cubic_cell_side_angstrom": 10.531, "positions_angstrom": {"Al": [[10.502, 0.0, 6.652], [1.814, 3.621, 2.532], [2.718, 5.356, 7.824], [7.365, 0.241, 2.411], [6.076, 5.541, 3.303], [1.387, 7.587, 9.709], [5.982, 4.014, 0.659], [6.719, 1.353, 9.829]], "Hf": [[3.313, 1.833, 7.452], [8.108, 5.115, 6.23], [7.266, 7.425, 0.39], [5.982, 2.782, 4.154], [1.616, 4.057, 10.191], [2.604, 9.069, 2.05], [6.611, 7.802, 7.58], [2.795, 8.784, 7.176], [1.29, 4.286, 5.464], [3.836, 6.274, 4.508], [5.881, 3.873, 8.02], [6.982, 1.087, 6.622], [3.984, 6.204, 0.633], [9.56, 1.971, 4.388], [10.006, 7.737, 5.992], [4.911, 9.791, 4.924], [4.679, 9.275, 9.846], [2.206, 1.035, 4.318], [9.03, 9.862, 9.398], [9.915, 9.137, 2.167], [8.691, 5.019, 2.356], [1.492, 0.488, 9.71], [7.563, 7.957, 3.818], [0.948, 6.4, 2.875], [9.315, 5.52, 9.215], [4.215, 1.47, 1.501], [9.728, 1.842, 0.99], [10.104, 2.737, 7.888]], "O": [[3.231, 10.294, 8.567], [1.178, 4.176, 7.747], [5.203, 1.315, 5.263], [5.749, 5.596, 10.421], [8.337, 5.48, 0.447], [6.32, 5.717, 7.191], [7.79, 6.856, 8.938], [2.707, 7.486, 3.29], [0.023, 10.502, 0.701], [8.452, 4.014, 8.032], [4.526, 5.859, 2.486], [7.903, 0.857, 0.574], [2.962, 0.01, 0.634], [6.669, 3.115, 9.846], [5.982, 1.444, 2.481], [8.982, 2.97, 2.496], [6.783, 8.997, 9.41], [9.167, 0.561, 2.768], [5.247, 8.041, 0.811], [0.149, 4.704, 2.305], [3.161, 2.363, 2.994], [0.573, 6.038, 9.95], [0.378, 6.275, 4.883], [1.094, 1.067, 7.604], [3.172, 0.094, 5.965], [7.794, 9.04, 1.944], [6.608, 4.067, 2.306], [7.604, 1.692, 4.613], [3.838, 8.146, 5.61], [7.113, 6.604, 2.3], [0.782, 9.183, 9.187], [6.781, 3.294, 6.284], [2.079, 7.109, 8.069], [4.414, 3.241, 0.747], [7.916, 7.319, 5.889], [9.153, 8.305, 0.122], [2.45, 2.31, 9.299], [10.007, 1.244, 9.381], [3.964, 3.87, 7.636], [9.834, 3.674, 5.775], [6.292, 9.663, 6.519], [5.758, 7.124, 4.372], [0.949, 7.968, 1.475], [1.213, 2.531, 1.096], [2.793, 5.587, 6.102], [9.145, 1.349, 6.597], [2.272, 4.909, 3.79], [9.489, 6.997, 2.727], [2.953, 7.953, 0.031], [3.799, 10.314, 3.25], [10.124, 3.608, 9.878], [0.364, 0.65, 5.055], [1.236, 10.097, 2.991], [0.988, 9.019, 6.321], [5.325, 0.554, 10.485], [5.398, 1.765, 7.893], [9.401, 8.818, 4.347], [2.462, 2.601, 5.785], [2.319, 5.022, 1.326], [7.784, 5.101, 4.247], [4.682, 8.069, 8.187], [3.136, 5.263, 9.523], [9.663, 6.135, 7.239], [7.645, 0.727, 8.51], [0.879, 2.763, 3.851], [6.616, 9.777, 3.847], [5.109, 4.555, 4.521], [9.288, 9.323, 7.444]]}}, "run_times": ["melt and quench on the learned potential PET-MAD-S 1.6 (with VASP's single points, to correct its pressure), 5 runs (101 to 104 atoms): 5,111 to 7,971 s each on 4 vCPUs (AMD EPYC).", "r²SCAN+rVV10 relaxation in VASP, 6 runs (101 to 104 atoms): 282 to 773 s each on 16 vCPUs (AMD EPYC).", "r²SCAN response to a field in VASP, 4 runs (101 to 104 atoms): 739 to 1,654 s each on 16 vCPUs (AMD EPYC, Intel Xeon).", "r²SCAN+rVV10 force constants in VASP, 4 runs (101 to 104 atoms): 482 to 807 s each on 16 vCPUs (AMD EPYC, Intel Xeon).", "r²SCAN+rVV10 elastic constants in VASP, 6 runs (101 to 104 atoms): 769 to 1,185 s each on 16 vCPUs (AMD EPYC, Intel Xeon).", "HSE06 levels in VASP, 4 runs (101 to 104 atoms): 216 to 377 s each on 16 vCPUs (AMD EPYC, Intel Xeon).", "r²SCAN optical spectrum in VASP, 4 runs (101 to 104 atoms): 528 to 768 s each on 16 vCPUs (AMD EPYC, Intel Xeon).", "melt and quench on the learned potential PET-MAD-S 1.6 (104 atoms): 3,238 s on 4 vCPUs (Intel Xeon)."]}